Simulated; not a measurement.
{"formula": "Rb6ZnTe4", "space_group": "P6_3mc", "property": "orbital make-up of the electronic states", "method": {"name": "r²SCAN+rVV10, with Löwdin's projections of the states", "program": "our DFT code", "known_error": "In our tests on 61 crystals, our DFT code and VASP agreed within 0.05 eV on a centre and 1 point on a share nine times in ten, but another choice of orbitals often changes a share by 10 to 60% of itself, and typically moves a centre by 0.1 eV, or by 0.3 for an early metal's d and 0.7 for a metal's p."}, "notes": ["Our DFT code projects the states on free atoms' orbitals, made orthogonal by Löwdin's method, and our own script averages over energy, so counts and shares are approximate.", "A shell's centre is the mean energy of the middle 80% of its filled states, over all its element's atoms, and its marks are the means around their 10% and 90% points. Its count includes its share of the bonds, so a formally empty shell has one too.", "In our tests against measurement (in arXiv:1505.05245 and arXiv:2007.11150), r²SCAN put the d states of Zn and Cd 1.6 to 3.2 eV too high.", "Energies are from the valence-band top, and states are counted down to −17 eV. A shell may have gaps between its marks, so its centre is a mean and needn't be a level. Weight in a distant band can pull a mark far out, and the centre too.", "The shares of the highest filled and the lowest empty state are means over any states that are degenerate with them. Those within 0.3 eV can differ, since a flatter band nearby can outweigh that state.", "These states are calculated without spin–orbit coupling, which would split Rb 4p and Te 5p.", "The remaining notes are on the crystal's structure and ground state.", "The gap in r²SCAN+rVV10 is typically 20 to 30% too narrow, by our tests.", "With spin–orbit coupling a gap in r²SCAN+rVV10 is usually too narrow, so it needn't be nearer the real one than the gap without."], "caution": "Some of these results are doubtful; see the notes after them.", "structure": {"cell": {"a": 11.233, "c": 8.55}, "sites": [["Rb", "6c", 0.1478, 0.8522, 0], ["Rb", "6c", 0.4774, 0.5226, 0.3089], ["Zn", "2b", "1/3", "2/3", 0.694], ["Te", "2b", "1/3", "2/3", 0.0131], ["Te", "6c", 0.1995, 0.8005, 0.5948]], "relaxed_in": "r²SCAN+rVV10", "starting_structure": "a guess, made by putting other elements into another crystal's structure, and relaxing or resizing it with learned potentials"}, "values": {"filled_shells": {"Rb 4p": {"electrons_per_atom": 6.0, "centre_eV": -11.11, "lower_mark_eV": -11.4, "upper_mark_eV": -10.8}, "Zn 3d": {"electrons_per_atom": 10.0, "centre_eV": -6.04, "lower_mark_eV": -6.1, "upper_mark_eV": -6.0}, "Te 5s": {"electrons_per_atom": 1.8, "centre_eV": -9.3, "lower_mark_eV": -10.1, "upper_mark_eV": -8.7}, "Te 5p": {"electrons_per_atom": 5.3, "centre_eV": -0.76, "lower_mark_eV": -2.1, "upper_mark_eV": -0.2}}, "shares_within_0.3_eV_of_the_valence_band_top_percent": {"Te 5p": 94, "Zn 3d": 1, "the rest": 5}, "shares_within_0.3_eV_of_the_conduction_band_bottom_percent": {"Te 5s": 11, "Te 5p": 8, "the rest": 81}, "shares_of_the_highest_filled_state_percent": {"Te 5p": 96, "Zn 3d": 1, "the rest": 3}, "shares_of_the_lowest_empty_state_percent": {"Te 5s": 14, "Te 5p": 3, "the rest": 84}}, "ground_state": {"method": "r²SCAN+rVV10", "program": "our DFT code", "energy_above_hull_meV_per_atom": 0, "magnetic_order": "none"}, "notes_on_the_results": {"notes": ["The highest energy at which Rb 4p holds most of the states is −10.76 eV, and the next band begins 0.95 eV above that.", "The rest of the states lies in shells that aren't named, such as most elements' outer s, or in no orbital, as between the atoms. At the conduction-band bottom it is so large that the named shells are a poor description. Most metals' empty p shells aren't projected on, so their neighbours' counts and shares take in part of that weight."]}, "run_times": {"this_property": ["Our DFT code, r²SCAN+rVV10 single point with density of states (22 atoms, 3×3×3 k-mesh, 252-point k-mesh for the density of states): 2.1 min on 16 vCPUs (Intel Xeon)."]}}